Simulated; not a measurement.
{"formula": "ScZr3Ir2", "space_group": "Pmc2_1", "property": "plasma frequency and Fermi velocity", "method": {"name": "r²SCAN", "program": "The DFT code and BoltzTraP2 26.3.1", "known_error": "In our tests on 28 metals, its plasma frequencies missed the measured ones by 13% in the median and were mostly too high, most of all in the magnets Fe and FeSn, at 1.7 and 2.6 times the measured."}, "notes": ["BoltzTraP2 interpolated the bands from 990 irreducible k-points. The sums over the Fermi surface are at 300 K, without spin–orbit coupling. The plasma frequency is Drude's, unscreened. All electrons are taken to have one mean free path λ, which isn't calculated. Correlations that make electrons heavier are left out."], "structure": {"cell": {"a": 4.531, "b": 8.142, "c": 6.652}, "sites": [["Sc", "2a", 0, 0.0751, 0], ["Zr", "2a", 0, 0.3311, 0.3623], ["Zr", "2b", 0.5, 0.1629, 0.66], ["Zr", "2b", 0.5, 0.4231, 0.0167], ["Ir", "2a", 0, 0.3372, 0.7635], ["Ir", "2b", 0.5, 0.1671, 0.2595]], "relaxed_in": "r²SCAN", "starting_structure": "a calculated one from the Alexandria database"}, "values": {"plasma_frequency_eV": 2.79, "rms_fermi_velocity_1e5_m_per_s": 2.75, "resistivity_times_mean_free_path_1e-16_ohm_m2": 19.1, "lowest_plasma_frequency_eV": 2.4, "highest_plasma_frequency_eV": 3.27, "resistivity_times_mean_free_path_along_best_axis_1e-16_ohm_m2": 13.5, "resistivity_times_mean_free_path_along_worst_axis_1e-16_ohm_m2": 24.2}, "ground_state": {"method": "r²SCAN", "program": "dft", "energy_above_hull_meV_per_atom": 0, "magnetic_order": "none"}, "notes_on_the_results": {"notes": ["The plasma frequency is 3.27 eV along a, 2.62 along b and 2.40 along c, with a root mean square of 2.79. On their own k-mesh, these sums have 0.81 states per eV and atom at the Fermi level.", "The resistivity times λ is 13.5 × 10⁻¹⁶ Ω m² along a, 24.0 along b and 24.2 along c, with a harmonic mean of 19.1."]}, "run_times": {"this_property": ["r²SCAN single point with band energies, 7 runs (12 atoms, 200 k-points): from 16 s (bands at 60 k-points) to 65 s (bands at 990 k-points) on 16 vCPUs (AMD EPYC), summing to 4.7 min.", "BoltzTraP2, band interpolation and Boltzmann transport, 4 runs (12 atoms, 8 bands): from 3 s (60 irreducible k-points) to 7 s (990 irreducible k-points) on 4 vCPUs, summing to 18 s.", "Together these used 76 vCPU-minutes."]}}